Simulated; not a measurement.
{"formula": "Li3Np3RuS8", "space_group": "R-3m", "property": "band gap", "method": {"name": "HSE06, without phonons or spin–orbit coupling", "program": "dft"}, "notes": ["HSE06 exaggerates a metal's splitting of the spins, and can make a half-metal of one that really has no such gap, or no moments.", "The calculation keeps the crystal's symmetry, so it could miss a gap that needs orbitals or charges to order, or atoms to pair.", "Spin–orbit coupling, which is left out, can open a gap in a partly filled 4d or 5d shell.", "The remaining notes are on the crystal's structure and ground state.", "A partly filled 5f shell has several states in r²SCAN, and a calculation can end in one that is up to 0.1 eV per atom above the lowest, with another gap and another ranking of the magnetic orders.", "The ground state's moments on neptunium are the spins alone, without the orbital moments that spin–orbit coupling brings. The real moments on neptunium, and their order, may be quite different, or they may vanish.", "r²SCAN puts the filled 5f levels of neptunium too high and the empty ones too low, which can close a gap, and then makes its magnetic order unreliable.", "r²SCAN can give a metal moments that are too large, or that the real one lacks, and can choose the wrong order."], "caution": "Some of these results are doubtful; see the notes after them.", "structure": {"cell": {"a": 7.682, "c": 18.556}, "sites": [["Li", "9d", 0.5, 0, 0.5], ["Np", "9e", 0.5, 0, 0], ["Ru", "3a", 0, 0, 0], ["S", "6c", 0, 0, 0.2469], ["S", "18h", 0.1498, 0.8502, 0.0784]], "relaxed_in": "r²SCAN", "starting_structure": "a calculated one from the Alexandria database"}, "values": {"band_gap_eV": 0.0, "gap_of_one_spin_eV": 2.62}, "ground_state": {"method": "r²SCAN", "program": "dft", "energy_above_hull_meV_per_atom": 102, "band_gap_eV": 0.0, "band_gap_with_spin_orbit_eV": 0.0, "magnetic_order": "ferrimagnetic", "kind_of_order_is_decided_in_this_method": false}, "notes_on_the_results": {"notes": ["The bands touch, cross or nearly do, so any gap is under 0.05 eV.", "The band edges aren't followed once the gap has closed, so how far the bands overlap or have crossed is unknown.", "It is a half-metal in HSE06: the minority spin has a gap of 2.62 eV, with the Fermi level about 1.2 eV above the gap's lower edge.", "In r²SCAN it is a half-metal too.", "The remaining notes are on the crystal's structure and ground state.", "The magnetic order is undecided, since the lowest states are too close to rank with confidence."], "on_the_method": {"known_error": "In our tests HSE06 and r²SCAN disagreed on which magnets are half-metals, as on Co₂MnSi and Co₂FeSi, and we have no test of one spin's gap against measurement."}}, "run_times": {"this_property": ["HSE06 single point with band energies, with its SCF unconverged, 2 runs (15 atoms, 4×4×4 k-mesh, bands at 8 k-points, spin-polarised): 89 s to 8.3 min each on 16 vCPUs (Intel Xeon).", "HSE06 single point with band energies, with its SCF unconverged, 2 runs (15 atoms, 4×4×4 k-mesh, bands at 8 k-points, spin-polarised): 2.7 to 4.4 min each on 32 vCPUs (Intel Xeon).", "PBEsol+U single point, 7 runs (15 atoms, 2×2×2 k-mesh, spin-polarised): 15 to 23 s each on 4 vCPUs (Intel Xeon), summing to 2.3 min.", "PBEsol+U search for the lowest filling of the orbitals (15 atoms, 2×2×2 k-mesh, spin-polarised, light settings): 25 s on 4 vCPUs (Intel Xeon).", "HSE06 single point with band energies, 2 runs (15 atoms, 4×4×4 k-mesh, bands at 8 k-points, spin-polarised): 8.5 to 9.3 min each on 32 vCPUs (Intel Xeon).", "Together these used 16 vCPU-hours."]}}